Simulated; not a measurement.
{"formula": "AlVO4", "space_group": "C222_1", "property": "large polarons", "method": {"name": "r²SCAN, by Fröhlich's model and Feynman's solution of it, from the band masses, the Born charges and the vibrations at Γ", "program": "dft", "known_error": "In our tests on six simple semiconductors and halides, the electrons' coupling lay within 20% of the value that follows from measurements in five (listed by Devreese, arXiv:cond-mat/0004497) and was half of it in CuCl (whose measured phonon we took from memory), and holes, edges of d or f bands and compounds of Pb, Bi or Po weren't tested."}, "notes": ["Masses are in electron masses, at the polar phonons' energy from each band edge, and α is the Fröhlich coupling. The model leaves out short-range forces, which can trap a carrier whatever its α.", "Here k is in the reciprocal vectors of the cell that is given.", "The remaining notes are on the crystal's structure and ground state.", "In our tests on thirteen oxides of pentavalent V, the gap in r²SCAN was from 13% narrower than the measured one to 30% wider, and more often wider."], "caution": "Some of these results are doubtful; see the notes after them.", "structure": {"cell": {"a": 7.933, "b": 7.932, "c": 7.922}, "sites": [["Al", "4a", 0.2389, 0, 0], ["V", "4b", 0, 0.2611, 0.25], ["O", "8c", 0.1115, 0.1377, 0.1153], ["O", "8c", 0.1344, 0.3848, 0.3618]], "relaxed_in": "r²SCAN", "starting_structure": "a calculated one from the Alexandria database"}, "values": {"electron_frohlich_coupling": null, "electron_polaron_binding_meV": null, "electron_polaron_mass_m_e": null, "hole_frohlich_coupling": null, "hole_polaron_binding_meV": null, "hole_polaron_mass_m_e": null, "mean_longitudinal_polar_phonon_meV": null}, "ground_state": {"method": "r²SCAN", "program": "dft", "energy_above_hull_meV_per_atom": 40, "magnetic_order": "none"}, "notes_on_the_results": {"notes": ["A vibration at Γ is too near zero to tell whether the crystal would distort. It lies at 22i cm⁻¹, and its kinetic energy is 100% O.", "ε∞ is 2.45. What follows is for the undistorted crystal, and leaves out any vibration that stays imaginary with the long wave's own field. By the others, 1/ε∞ − 1/ε₀, as a mean over directions, is 0.180. The longitudinal polar modes that screen most lie between 48 and 134 meV. Of all this, only ε∞ counts as a value.", "Electrons, at the zone-boundary point k = (1, 0, 0): the conductivity mass is 3.7, and α uses ⟨√m⟩² = 3.8, over 2 bands. Summed over the polar modes, α is 5.06, and with a mean phonon of 81 meV the length √(ħ/2mω) is 3.6 Å. The polaron is bound by 440 meV, and its mass is 15. The bands' mixing, which is left out, would make the polaron heavier. So heavy a carrier, with so short a length, may really be a small polaron, which this model doesn't describe. None of these numbers for the electrons counts as a value, since the crystal may distort, and since in r²SCAN another valley at Γ, or a flat stretch of the band, lies within 0.05 eV of their edge, and the model leaves that out.", "Holes, at Γ: the conductivity mass is 2.5, and α uses ⟨√m⟩² = 3.4, over 3 bands. Summed over the polar modes, α is 4.83, and with a mean phonon of 80 meV the length √(ħ/2mω) is 3.7 Å. The polaron is bound by 417 meV, and its mass is 11. The bands' mixing, which is left out, would make the polaron heavier. By direction and band, the masses run from about 1.1 to 16 or more, so one mass stands for them only roughly. So heavy a carrier, with so short a length, may really be a small polaron, which this model doesn't describe. None of these numbers for the holes counts as a value, since the crystal may distort, and since in r²SCAN another valley at the zone-boundary point k = (0.5, 0.5, 0.5), or a flat stretch of the band, lies within 0.05 eV of their edge, and the model leaves that out.", "The remaining notes are on the crystal's structure and ground state.", "The crystal lies 40 meV per atom above another structure of this formula, one from the Materials Project in space group P-1."]}, "run_times": {"this_property": ["r²SCAN DFPT Γ-point phonons, permittivity and Born charges with their ground state (12 atoms, 32 k-points, further k-points of its own for the field's response): 20 s on 16 vCPUs (AMD EPYC).", "r²SCAN single point with band energies, 6 runs (12 atoms, 32 k-points): from 7 s (bands at 5 k-points) to 19 s (bands at 56 k-points) on 4 vCPUs (AMD EPYC), summing to 66 s.", "Together these used 9.7 vCPU-minutes."]}}